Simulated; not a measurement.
{"formula": "Cr2Ti7O17", "space_group": "P-1", "property": "band gap and magnetic moments under pressure", "method": {"name": "r²SCAN+U (U = 1 eV on Cr and 1.4 eV on Ti), from cells of slightly less and more volume with the shape and atoms relaxed, at 0 K", "program": "dft", "known_error": "In our tests of r²SCAN on nine mostly stiff crystals without moments, the gap's dE/d ln V was on average 1.0 eV from the measured one and its dE/dP 7 meV per GPa, though a soft crystal's error per GPa can be many times that, and those tests say nothing of a magnet's slopes."}, "notes": ["The remaining notes are on the crystal's structure and ground state.", "In our tests on oxides, the gap in r²SCAN with a U missed measured ones by 0.5 eV on average, and was about as often too wide as too narrow.", "r²SCAN+U can choose the wrong magnetic order, or give one to a crystal that really has none."], "values": {"gap_slope_with_pressure_meV_per_GPa": -9.1, "gap_slope_with_log_volume_eV": 1.89, "least_direct_gap_slope_with_log_volume_eV": 1.27, "log_moment_slope_with_log_volume": 0.22, "hydrostatic_bulk_modulus_GPa": 208}, "structure": {"cell": {"a": 5.464, "b": 7.157, "c": 14.658, "alpha": 96.88, "beta": 89.57, "gamma": 108.53}, "sites": [["Cr", "2i", 0.3108, 0.3147, 0.5353], ["Cr", "2i", 0.3227, 0.8136, 0.5368], ["Ti", "1a", 0, 0, 0], ["Ti", "1c", 0, 0.5, 0], ["Ti", "2i", 0.1716, 0.3965, 0.7661], ["Ti", "2i", 0.1719, 0.9017, 0.7673], ["Ti", "2i", 0.2364, 0.4092, 0.3511], ["Ti", "2i", 0.2478, 0.9139, 0.3431], ["Ti", "2i", 0.4157, 0.3009, 0.1182], ["Ti", "2i", 0.4173, 0.7983, 0.1143], ["O", "2i", 0.0411, 0.327, 0.4541], ["O", "2i", 0.0496, 0.6152, 0.7272], ["O", "2i", 0.0588, 0.1352, 0.125], ["O", "2i", 0.1053, 0.2619, 0.6432], ["O", "2i", 0.1239, 0.7864, 0.0375], ["O", "2i", 0.1362, 0.1142, 0.3056], ["O", "2i", 0.195, 0.7618, 0.224], ["O", "2i", 0.2274, 0.5352, 0.8928], ["O", "2i", 0.2863, 0.1864, 0.8072], ["O", "2i", 0.2917, 0.0384, 0.476], ["O", "2i", 0.2926, 0.5136, 0.0791], ["O", "2i", 0.3537, 0.6891, 0.4044], ["O", "2i", 0.3577, 0.1671, 0.9913], ["O", "2i", 0.3867, 0.9506, 0.6614], ["O", "2i", 0.4617, 0.914, 0.8458], ["O", "2i", 0.4625, 0.6057, 0.5726], ["O", "2i", 0.4755, 0.4406, 0.2434]], "relaxed_in": "r²SCAN+U (U = 1 eV on Cr and 1.4 eV on Ti)", "starting_structure": "a calculated one from the Open Quantum Materials Database"}, "ground_state": {"method": "r²SCAN+U", "program": "dft", "energy_above_hull_meV_per_atom": 23, "band_gap_eV": 1.69, "magnetic_order": "antiferromagnetic"}, "notes_on_the_results": {"notes": ["With 2% less and more volume (steps of 0.02 in ln V), and the shape and atoms relaxed, in the same magnetic order, the pressure changes by +4.35 and −3.96 GPa, which is a bulk modulus of 208 GPa. Each 1% of volume changes a by 0.42%, b by 0.37% and c by 0.29%, and the angles too.", "The r²SCAN+U gap changes by −37 meV when squeezed and by +38 meV when stretched, so dE/d ln V is 1.89 eV and dE/dP is −9.1 meV per GPa.", "The least direct gap changes by −25 meV when squeezed and by +25 meV when stretched, so its dE/d ln V is 1.27 eV and its dE/dP is −6.1 meV per GPa.", "The integral of the spin density's size, which is 0.24 μB per atom, changes by −0.44% when squeezed and by +0.44% when stretched, so d ln m/d ln V is 0.22."]}, "run_times": {"this_property": ["r²SCAN+U relaxation in a fixed cell, 9 runs (104 atoms, 48 k-points, spin-polarised): from 13 min (6 steps) to 65 min (8 steps) on 16 vCPUs (Intel Xeon), summing to 3.7 h.", "r²SCAN+U single point with band energies, 3 runs (104 atoms, 48 k-points, bands at 47 k-points, spin-polarised): 6.4 to 8.3 min each on 16 vCPUs (Intel Xeon), summing to 23 min.", "Together these used 66 vCPU-hours."]}}